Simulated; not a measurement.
{"formula": "Ag2InBS4", "space_group": "I-4", "property": "point defect", "of": {"defect": "Co on In's site"}, "method": {"name": "HSE06 supercell at one k-point, with the atoms held where r²SCAN left them after a search in PBEsol, and corrected for its size", "program": "VASP 6.6.1, with our DFT code for the band gap and the permittivities, and pydefect 0.10.1 for the correction", "known_error": "Twelve levels of V to Ni in five semiconductors, none an oxide or halide, lay 0.2 eV too near the valence band on average and up to 0.75."}, "notes": ["Charges from +2 to −2 were calculated, in a supercell of 48 atoms whose images lie 10.3 Å apart. There, at one mean-value k-point, away from Γ, VASP relaxed 23 defect structures with PBEsol, and then, with r²SCAN, the best at each charge that the defect held. A relaxation stops, often at its first step in the second functional, once it is predicted to gain under 4 meV more in the first or 8 meV in the second, and that gain is counted. One that runs out of steps may have up to 50 meV left. The size correction (after Kumagai and Oba) uses a static permittivity of 9.6 to 10.1 by axis.", "Where Co has a partly filled d or f shell, its levels are less sure, since its structures and spins come from semilocal functionals, and a hybrid too can misplace such a shell.", "An electron that might trap itself beside it wasn't sought. Only the nearest neighbours are listed, so longer bonds may be left out.", "The remaining notes are on the crystal's structure and ground state.", "r²SCAN puts Cu's and Ag's filled d levels too high, so such a compound's gap is typically 0.6 to 1.1 eV too narrow, and can close."], "caution": "Some of these results are doubtful; see the notes after them.", "structure": {"cell": {"a": 5.657, "c": 10.108}, "sites": [["Ag", "2a", 0, 0, 0], ["Ag", "2c", 0, 0.5, 0.25], ["In", "2b", 0, 0, 0.5], ["B", "2d", 0, 0.5, 0.75], ["S", "8g", 0.1993, 0.2954, 0.6437]], "relaxed_in": "r²SCAN", "starting_structure": "a calculated one, made by putting other elements into a structure from the Materials Project or the Crystallography Open Database and relaxing it with the learned potential PET-OMat"}, "values": {"host_band_gap_eV": 2.15, "stable_charges": [0, -1], "transition_levels": [{"charges": "0/-1", "above_valence_band_eV": null, "below_conduction_band_eV": null}]}, "ground_state": {"method": "r²SCAN", "program": "our DFT code", "energy_above_hull_meV_per_atom": 23, "magnetic_order": "none"}, "notes_on_the_results": {"notes": ["VASP then ran HSE06 on three of the defect's structures and on the perfect cell, with the atoms held. Those are the states that were stable in r²SCAN or might become so, with any other spin that lay lowest in PBEsol but that neither of the two could hold, and the hybrid hasn't tested any other charge. The valence-band top is the perfect cell's highest level, moved by r²SCAN's step from its k-point to the true top, and the gap of 2.1 eV is HSE06's by our DFT code.", "A carrier is widely spread in the hybrid. In so small a cell its exchange with itself and the size correction then make its level too deep, so that isn't settled. In our tests such acceptors came out 0.15 to 0.35 eV deeper than measured.", "As the Fermi level rises through the gap, the defect's charge goes from 0 to −1. (0/−1) isn't settled, and came out 0.32 eV above the valence-band top and 1.83 eV below the conduction-band bottom. No positive state was found to be stable in the gap.", "Counting from the valence-band top, the study from r²SCAN's energies, in the same gap, has (0/−1) at 0.83 eV.", "At a charge of 0, with four unpaired electrons and 71% of the atoms' spin on one Co, it has 4 S at 2.29 Å, where In had 4 S at 2.48 Å. At a charge of −1, with three unpaired electrons and 91% of the atoms' spin on one Co, it has 4 S at 2.31 Å, where In had 4 S at 2.48 Å.", "At a charge of 0 a carrier has a wide orbital, which in so small a cell gains up to 0.13 eV too much by exchange with itself, so it may be bound that much less."]}, "run_times": {"this_property": ["Our DFT code, r²SCAN single point (8 atoms, 4×4×4 k-mesh): 4 s on 4 vCPUs (AMD EPYC 9R45).", "Our DFT code, HSE06 single point with band energies (8 atoms, 5×5×5 k-mesh, bands at 2 k-points): 61 s on 16 vCPUs (AMD EPYC).", "Our DFT code, r²SCAN single point with band energies (8 atoms, 5×5×5 k-mesh, bands at 4 k-points): 8 s on 4 vCPUs (AMD EPYC).", "Our DFT code, r²SCAN DFPT Γ-point phonons, permittivity and Born charges with their ground state (8 atoms, 5×5×5 k-mesh, further k-points of its own for the field's response): 37 s on 16 vCPUs (AMD EPYC).", "pydefect, finite-size charge corrections, 28 runs: 2 to 3 s each on 4 vCPUs, summing to 66 s.", "Its runs, timed or not, include those on the perfect crystal, and the semilocal search for the defect's structures."]}}